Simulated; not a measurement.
{"formula": "La4P3", "space_group": "R-3m", "property": "Bader charges", "method": {"name": "r²SCAN+rVV10, with Bader's analysis of the density", "program": "our DFT code", "known_error": "In our tests on over 100 crystals, our DFT code's and VASP's mean charges of an element differed by 0.01 e in the median, and by about 0.3 e at most, in perchlorates, where our DFT code's match a calculation with all the electrons."}, "notes": ["Sites are numbered by element in the order of the structure's list, and are given only where an element's atoms differ by 0.05 e or more.", "A Bader charge is not an oxidation state: in a salt it's usually smaller, and in an alloy it also counts how the atoms share the space.", "Our own script averages the atoms' charges, and gives any maximum of the density on a bond between two like atoms of a non-metal or metalloid to those atoms.", "The remaining notes are on the crystal's structure and ground state.", "r²SCAN+rVV10 can give a metal moments that are too large, or that the real one lacks, and can choose the wrong order."], "caution": "Some of these results are doubtful; see the notes after them.", "structure": {"cell": {"a": 4.235, "c": 41.511}, "sites": [["La", "6c", 0, 0, 0.1233], ["La", "6c", 0, 0, 0.3744], ["P", "3a", 0, 0, 0], ["P", "6c", 0, 0, 0.2479]], "relaxed_in": "r²SCAN+rVV10", "starting_structure": "a calculated one from the Alexandria database"}, "values": {"mean_charges_e": null}, "ground_state": {"method": "r²SCAN+rVV10", "program": "our DFT code", "energy_above_hull_meV_per_atom": 37, "magnetic_order": "ferromagnetic"}, "notes_on_the_results": {"notes": ["A run for this analysis departs from the ground state's: a moment differs by 0.41 μB. So one of the two isn't converged, or they are in different states. For that reason its figures, which follow, don't count as the crystal's values.", "Bader charges, in e, as each element's mean: La +1.41 and P −1.79.", "The density has maxima away from the nuclei, whose 0.27 electrons per formula unit belong to no atom.", "Where an element's atoms differ, their charges by site are: La1 +1.17 and La2 +1.64.", "The atoms' regions have mean volumes, in Å³, of: La 28.1 and P 32.5. They leave out 2% of the cell, where the density is under 0.001 electrons per bohr³ or belongs to no atom.", "The remaining notes are on the crystal's structure and ground state.", "Another structure of this formula, one built by analogy in space group I-43d, lies 21 meV per atom below the crystal."]}, "run_times": {"this_property": ["Our DFT code, r²SCAN+rVV10 single point with Bader charges, 2 runs (7 atoms, 432 k-points, spin-polarised): 44 s to 1.8 min each on 16 vCPUs (AMD EPYC)."]}}